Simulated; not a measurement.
{"formula": "MnS2", "space_group": "Pa-3", "property": "relaxed structure and ground state", "method": {"name": "rev-vdW-DF2", "program": "VASP 6.6.1", "in_general": "The crystal is relaxed with density functional theory in VASP, a plane-wave PAW code, using rev-vdW-DF2, a nonlocal van der Waals functional, with spin. DFT starts from a learned potential's guess (PET-MAD or PET-OMat) where that lies near the starting structure, and from the starting structure too where the guess goes far. A few collinear magnetic orders are tried wherever a moment survives, and the relaxation keeps the starting symmetry unless such an order lowers it. All this is at 0 K, for perfectly ordered crystals, without zero-point energy, spin–orbit coupling or a Hubbard U. VASP gives the energies, forces and stresses, and our own optimiser moves the atoms and the cell, with the stress corrected for the finite cutoff.", "caveats": ["This functional's exchange is a GGA's, which makes a magnetic insulator's gap far too narrow, or closes it. In our test rev-vdW-DF2 gave NiCl₂ 1.0 eV, where HSE06 gave 4.2.", "The ground state's runs didn't search the filling of the open d or f shell, so a state of lower energy, perhaps with a gap, may have been missed."]}, "notes": ["This functional's exchange is a GGA's, which makes a magnetic insulator's gap far too narrow, or closes it. In our test rev-vdW-DF2 gave NiCl₂ 1.0 eV, where HSE06 gave 4.2."], "values": {"volume_Å3_per_atom": 13.88, "density_g_per_cm3": 4.75, "formation_energy_eV_per_atom": -0.586, "band_gap_eV": 0.0, "magnetic_order": "ferromagnetic", "net_spin_moment_μB_per_formula_unit": 1.0, "largest_atomic_spin_moment_μB": 1.05}, "structure": {"cell": {"a": 5.502}, "sites": [["Mn", "4a", 0, 0, 0], ["S", "8c", 0.3801, 0.3801, 0.3801]], "relaxed_in": "rev-vdW-DF2", "starting_structure": "a measured one from the Crystallography Open Database", "before_relaxation": {"space_group": "Pa-3", "cell": {"a": 6.097}, "sites": [["Mn", "4a", 0, 0, 0], ["S", "8c", 0.4012, 0.4012, 0.4012]]}}, "measured": ["The calculation began from the structure of COD 9008044 (Zeitschrift fur Kristallographie 89 182 1934)."], "notes_on_the_results": {"notes": ["Relaxed MnS₂: space group Pa-3, 12 atoms in the primitive cell, 13.88 Å³ per atom, 4.75 g/cm³", "Neighbours: Mn has 6 S at 2.29 Å [MnS₆ octahedron, angles 85 to 95°]. S has 1 S at 2.29 Å and 3 Mn at 2.29 Å. The shortest Mn–Mn distance is 3.89 Å.", "Formation energy: −0.586 eV per atom, from antiferromagnetic γ-Mn (space group I4/mmm, not its usual form) and orthorhombic S₈ (space group Fddd).", "Magnetism: ferromagnetic, with a net moment of 1.00 μB per formula unit (μ₀M = 0.281 T). The moments within atomic spheres, whose radii are about 0.4 of each atom's shortest bond and so grow with it, are Mn 1.05, S −0.06 μB.", "This is the lowest state found from 18 collinear starts. On the structure relaxed from parallel spins, rougher runs with fewer k-points give the states these energies in meV per Mn, by the share of Mn–Mn pairs that are opposed: parallel, 0; 2/3 at 3.89 Å and none at 5.50 Å, +8.7; 1/4 at 3.89 Å and half at 5.50 Å, +9.6; 1/3 at 3.89 Å and 1/3 at 5.50 Å, +10.8. With each relaxed and with the full k-points, the best other state lies 6.2 meV per Mn higher. The list leaves out further states, from +11.2 up.", "The Mn ions lie on a symmetry axis with their d level partly filled, and no run started from a Jahn–Teller distortion that alternates from ion to ion. So rev-vdW-DF2 could have missed a gap that needs such a distortion, or an order of the orbitals or charges.", "Band gap (rev-vdW-DF2): none, as the valence and conduction bands overlap, by at least 0.18 eV. The density of states at the Fermi level, averaged over about 0.1 eV, is 0.23 per eV per atom. Its spin polarisation is 94%, in favour of the minority spin. It isn't a half-metal: the majority spin has a gap of 0.43 eV, but the Fermi level lies 0.23 eV above it."]}, "run_times": {"this_calculation": ["The learned potential PET-OMat, first guess at the structure, which DFT may not use (12 atoms): 10 s on 4 vCPUs (Intel Xeon).", "VASP, rev-vdW-DF2 single point, 12 runs (12 atoms): from 34 s (128 k-points, light settings) to 15 min (128 k-points, spin-polarised, light settings) on 16 vCPUs, summing to 35 min.", "VASP, rev-vdW-DF2 single point, 15 runs (spin-polarised): from 2.8 min (24 atoms, 64 k-points, light settings) to 23 min (48 atoms, 108 k-points) on 32 vCPUs, summing to 1.8 h.", "The learned potential PET-OMat, finite-difference Hessian to precondition DFT's relaxation, 9 runs: from 9 s (12 atoms) to 13 s (48 atoms) on 4 vCPUs (Intel Xeon), summing to 92 s.", "VASP, rev-vdW-DF2 relaxation, 3 runs (12 atoms, spin-polarised): from 2.4 min (128 k-points, 3 steps) to 8.0 min (5×5×5 k-mesh, 9 steps) on 16 vCPUs, summing to 18 min.", "VASP, rev-vdW-DF2 relaxation, 6 runs (spin-polarised): from 11 min (24 atoms, 64 k-points, 3 steps) to 56 min (24 atoms, 24 k-points, 19 steps) on 32 vCPUs, summing to 2.5 h.", "VASP, rev-vdW-DF2 single point with band energies (12 atoms, 432 k-points, bands at 241 k-points, spin-polarised): 7.4 min on 16 vCPUs (Intel Xeon).", "Together these used 154 vCPU-hours."]}}